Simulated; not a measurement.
{"formula": "SrZnPuO5", "space_group": "C2/c", "property": "Bader charges", "method": {"name": "r²SCAN+U (U = 1 eV on Pu), with Bader's analysis of the density", "program": "our DFT code", "known_error": "In our tests on over 100 crystals, our DFT code's and VASP's mean charges of an element differed by 0.01 e in the median, and by about 0.3 e at most, in perchlorates, where our DFT code's match a calculation with all the electrons."}, "notes": ["Sites are numbered by element in the order of the structure's list, and are given only where an element's atoms differ by 0.05 e or more.", "A Bader charge is not an oxidation state: in a salt it's usually smaller, and in an alloy it also counts how the atoms share the space.", "Our own script averages the atoms' charges, and gives any maximum of the density on a bond between two like atoms of a non-metal or metalloid to those atoms.", "The values leave out spin–orbit coupling.", "The remaining notes are on the crystal's structure and ground state.", "With spin–orbit coupling a gap in r²SCAN+U is usually too narrow, so it needn't be nearer the real one than the gap without.", "r²SCAN+U can choose the wrong magnetic order, or give one to a crystal that really has none."], "caution": "The crystal's structure or ground state is in some doubt; see the notes after the results.", "structure": {"cell": {"a": 7.109, "b": 9.568, "c": 7.982, "beta": 115.97}, "sites": [["Sr", "4e", 0, 0.3257, 0.25], ["Zn", "4e", 0, 0.6941, 0.25], ["Pu", "4a", 0, 0, 0], ["O", "4e", 0, 0.0701, 0.25], ["O", "8f", 0.0987, 0.2041, 0.596], ["O", "8f", 0.2009, 0.4506, 0.9039]], "relaxed_in": "r²SCAN+U (U = 1 eV on Pu)", "starting_structure": "a calculated one from the Alexandria database"}, "values": {"mean_charges_e": {"Sr": 1.66, "Zn": 1.34, "Pu": 2.7, "O": -1.14}, "charges_of_unlike_sites_e": {"O1": -1.13, "O2": -1.2, "O3": -1.09}, "mean_basin_volumes_Å3": {"Sr": 18.0, "Zn": 11.5, "Pu": 13.8, "O": 15.7}}, "ground_state": {"method": "r²SCAN+U", "program": "our DFT code", "energy_above_hull_meV_per_atom": 82, "magnetic_order": "antiferromagnetic"}, "notes_on_the_results": {"notes": ["The remaining notes are on the crystal's structure and ground state.", "The ground state's moments on plutonium are the spins alone, without the orbital moments that spin–orbit coupling brings. The real moments on plutonium, and their order, may be quite different, or they may vanish.", "The ground state's band edges weren't searched for again with spin–orbit coupling, so its gap with that may be too wide."]}, "run_times": {"this_property": ["Our DFT code, r²SCAN+U single point with Bader charges (32 atoms, 96 k-points, spin-polarised): 5.8 min on 16 vCPUs (Intel Xeon)."]}}